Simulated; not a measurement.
{"formula": "C11H12N4", "space_group": "C2/c", "property": "orbital make-up of the electronic states", "method": {"name": "r²SCAN+rVV10, with Löwdin's projections of the states", "program": "our DFT code", "known_error": "In our tests on 61 crystals, our DFT code and VASP agreed within 0.05 eV on a centre and 1 point on a share nine times in ten, but another choice of orbitals often changes a share by 10 to 60% of itself, and typically moves a centre by 0.1 eV, or by 0.3 for an early metal's d and 0.7 for a metal's p."}, "notes": ["Our DFT code projects the states on free atoms' orbitals, made orthogonal by Löwdin's method, and our own script averages over energy, so counts and shares are approximate.", "A shell's centre is the mean energy of the middle 80% of its filled states, over all its element's atoms, and its marks are the means around their 10% and 90% points. Its count includes its share of the bonds, so a formally empty shell has one too.", "What a shell has below the lowest energy that is counted, as in the 2s bands of N, O and F, is left out, so its count can be short.", "Energies are from the valence-band top, and states are counted down to −12 eV. A shell may have gaps between its marks, so its centre is a mean and needn't be a level. Weight in a distant band can pull a mark far out, and the centre too.", "The shares of the highest filled and the lowest empty state are means over any states that are degenerate with them. Those within 0.3 eV can differ, since a flatter band nearby can outweigh that state.", "The rest of the states lies in shells that aren't named, such as most elements' outer s, or in no orbital, as between the atoms.", "The remaining notes are on the crystal's structure and ground state.", "In a crystal of molecules, the gap in r²SCAN+rVV10 was typically 35 to 45% narrower than by G₀W₀ in our tests."], "structure": {"cell": {"a": 15.076, "b": 8.213, "c": 7.919, "beta": 90.35}, "sites": [["C", "4e", 0, 0.0091, 0.25], ["C", "8f", 0.0622, 0.2491, 0.8517], ["C", "8f", 0.0676, 0.2678, 0.3126], ["C", "8f", 0.0708, 0.0998, 0.3191], ["C", "8f", 0.1476, 0.2934, 0.755], ["C", "8f", 0.2065, 0.3853, 0.8639], ["H", "8f", 0.0301, 0.3622, 0.8903], ["H", "8f", 0.0793, 0.1808, 0.9654], ["H", "8f", 0.1238, 0.3364, 0.3611], ["H", "8f", 0.1287, 0.0421, 0.3737], ["H", "8f", 0.1316, 0.3694, 0.6456], ["H", "8f", 0.1819, 0.1845, 0.7098], ["N", "4e", 0, 0.3556, 0.25], ["N", "4e", 0, 0.8427, 0.25], ["N", "8f", 0.2493, 0.4604, 0.957]], "relaxed_in": "r²SCAN+rVV10", "starting_structure": "a measured one from the Crystallography Open Database"}, "values": {"filled_shells": {"C 2p": {"electrons_per_atom": 2.7, "centre_eV": -5.43, "lower_mark_eV": -8.8, "upper_mark_eV": -2.1}, "H 1s": {"electrons_per_atom": 0.7, "centre_eV": -5.8, "lower_mark_eV": -9.2, "upper_mark_eV": -3.2}, "N 2p": {"electrons_per_atom": 3.4, "centre_eV": -3.84, "lower_mark_eV": -7.3, "upper_mark_eV": -0.8}}, "shares_within_0.3_eV_of_the_valence_band_top_percent": {"N 2p": 57, "C 2p": 36, "H 1s": 4, "the rest": 3}, "shares_within_0.3_eV_of_the_conduction_band_bottom_percent": {"C 2p": 75, "N 2p": 15, "H 1s": 2, "the rest": 8}, "shares_of_the_highest_filled_state_percent": {"N 2p": 61, "C 2p": 33, "H 1s": 4, "the rest": 3}, "shares_of_the_lowest_empty_state_percent": {"C 2p": 74, "N 2p": 14, "H 1s": 2, "the rest": 10}}, "ground_state": {"method": "r²SCAN+rVV10", "program": "our DFT code", "energy_above_hull_meV_per_atom": 228, "magnetic_order": "none"}, "notes_on_the_results": {"notes": ["The remaining notes are on the crystal's structure and ground state.", "Its volume ends 7% smaller than in the measured structure from which it began. The calculation leaves out thermal and zero-point expansion."]}, "run_times": {"this_property": ["Our DFT code, r²SCAN+rVV10 single point with density of states (54 atoms, 4×4×4 k-mesh, 448-point k-mesh for the density of states): 87 s on 16 vCPUs (Intel Xeon)."]}}